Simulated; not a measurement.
{"material": "amorphous Sb₂₈Si₂₇Se₃₅Te₁₀", "nominal_atomic_percent": {"Sb": 28.0, "Se": 35.0, "Si": 27.0, "Te": 10.0}, "how_its_cells_were_made": "A learned potential (a NEP) cooled 6 melts of about 100 atoms (starting temperature 1200 K) at 0.7 K/ps, under 0.3 GPa, and another, PET-MAD, annealed them. VASP, in r²SCAN+rVV10 without spin, then relaxed each glass's atoms and volume at 0 K. The melts were cooled under a load, which was chosen to bring six trial glasses near their measured densities. So fast a quench leaves more disorder than a real glass has, and the composition may really crystallise or unmix.", "cell": "Number 1 of 6. One cell's values scatter about the glass's.", "atoms_in_the_cell": {"Sb": 28, "Se": 35, "Si": 27, "Te": 10}, "structure": {"method": "A learned potential's quench, last relaxed in r²SCAN+rVV10 by our DFT code.", "cubic_cell_side_angstrom": 14.599, "positions_angstrom": {"Sb": [[4.37, 14.04, 0.84], [4.26, 11.2, 9.7], [6.14, 3.25, 5.32], [5.97, 3.92, 11.18], [4.21, 6.15, 11.51], [8.05, 5.34, 0.08], [3.54, 4.52, 14.28], [10.83, 13.71, 9.79], [2.55, 2.96, 2.19], [8.04, 10.59, 4.44], [10.04, 1.31, 11.55], [0.74, 13.9, 8.34], [3.25, 12.84, 7.49], [6.23, 4.53, 8.34], [8.45, 5.22, 11.85], [10.07, 5.58, 9.09], [12.29, 0.97, 8.07], [12.67, 4.24, 9.41], [5.09, 1.9, 2.97], [7.45, 12.99, 13.82], [8.84, 9.31, 7.59], [13.71, 14.15, 6.0], [13.35, 5.57, 11.97], [2.61, 13.34, 3.08], [9.4, 8.48, 3.1], [11.83, 7.44, 10.37], [6.96, 11.43, 1.66], [4.22, 0.13, 5.05]], "Se": [[0.42, 11.39, 4.76], [14.17, 10.27, 8.32], [1.44, 8.52, 2.31], [11.55, 4.69, 13.64], [7.28, 0.71, 10.59], [1.15, 7.97, 13.46], [7.61, 13.39, 7.47], [0.0, 5.1, 1.22], [5.79, 8.02, 4.99], [2.4, 9.55, 10.46], [3.83, 11.09, 3.89], [6.69, 5.22, 3.15], [9.64, 8.93, 14.11], [5.45, 1.88, 7.75], [12.75, 1.44, 12.18], [4.44, 7.36, 1.26], [3.71, 10.39, 14.21], [0.94, 6.77, 8.87], [3.75, 5.1, 7.92], [8.95, 2.46, 7.54], [11.05, 1.73, 4.27], [11.53, 11.31, 6.62], [5.74, 8.03, 12.63], [13.43, 8.37, 4.92], [11.2, 12.77, 2.93], [7.92, 14.48, 3.82], [9.95, 1.17, 0.87], [8.79, 5.61, 5.84], [11.51, 12.76, 13.55], [7.66, 11.39, 11.75], [2.8, 2.39, 12.93], [0.38, 0.25, 0.21], [0.13, 11.28, 0.76], [12.6, 7.96, 0.8], [2.73, 8.91, 6.59]], "Si": [[12.3, 6.93, 6.29], [3.18, 12.57, 13.68], [9.78, 14.24, 13.68], [4.87, 6.63, 3.42], [9.03, 13.86, 5.77], [12.4, 5.69, 0.93], [7.66, 7.67, 11.25], [8.97, 9.54, 12.01], [10.16, 12.02, 4.86], [0.86, 12.84, 13.85], [10.01, 0.16, 2.92], [7.45, 0.92, 8.4], [0.19, 7.33, 0.83], [7.74, 6.95, 4.33], [2.5, 1.2, 0.3], [13.32, 6.6, 8.42], [1.67, 9.68, 0.32], [2.5, 11.04, 5.75], [2.47, 1.95, 5.91], [10.38, 1.04, 6.37], [6.52, 7.43, 0.24], [3.7, 4.04, 5.86], [10.08, 7.16, 6.96], [7.9, 9.14, 1.02], [13.54, 10.28, 6.11], [1.46, 8.98, 8.48], [12.54, 13.85, 11.76]], "Te": [[6.63, 7.81, 8.93], [3.96, 13.43, 11.43], [1.72, 1.93, 8.35], [14.6, 12.42, 11.53], [10.9, 4.98, 2.84], [0.4, 1.63, 4.47], [12.67, 4.77, 5.01], [6.11, 3.33, 14.57], [2.69, 5.75, 4.25], [11.29, 10.05, 11.11]]}}, "density": {"method": "The volume that VASP's r²SCAN+rVV10 gave after the learned potential's quench.", "known_error": "It was about 4% under the measured density in 32 chalcogenide glasses and films.", "g_per_cm3": 4.38}, "thermal_conductivity": {"method": "Calculated by the harmonic theory of Allen and Feldman, in r²SCAN+rVV10 without spin, by our plane-wave PAW DFT code. That relaxed the cell's atoms again at its volume, to 0.003 eV/Å, and found its force constants by perturbation theory, at 300 eV and Γ. They were interpolated to 4×4×4 wavevectors. The long-ranged forces of the Born charges are left out in this cell, where the filled and empty levels at that k-point, which may be a defect's, lie within 0.5 eV, and the levels there are smeared by 0.05 eV. A mode's diffusivity sums its couplings to the others by the heat flux, and we gave that sum's delta function a Gaussian's standard deviation of 0.43 meV, which is four spacings of the lower half of the modes. The modes have Bose–Einstein statistics, and the structure is frozen at every temperature. Anharmonicity, the long free paths of sound waves, any electrons' heat and a film's interfaces are left out.", "known_error": "It usually reads low, and it failed its check on changes. For about 35 chalcogenide glasses and films at room temperature, it gave a median of about 0.75 of the measured value, and 0.6 to 1.15 for eight in ten. Most bulk selenides read about 0.7, as did Ge₂Sb₂Te₅, the best-measured film, while one laboratory's films and two Te-rich glasses mostly read high. It followed the changes among bulk Ge–Ga–Se glasses, but among like tellurides it did worse than assuming none. Other temperatures are unchecked, and many such glasses soften or crystallise below 600 K.", "at_300_k_w_per_m_k": 0.133, "along_x_y_and_z_at_300_k_w_per_m_k": [0.106, 0.129, 0.165], "by_temperature_w_per_m_k": {"100 K": 0.123, "150 K": 0.129, "200 K": 0.131, "250 K": 0.133, "300 K": 0.133, "400 K": 0.134, "500 K": 0.135, "600 K": 0.135}}, "run_times": ["r²SCAN+rVV10 relaxation, perturbation theory and Allen–Feldman sums in our DFT code (100 atoms): 1,063 s on 16 vCPUs (AMD EPYC)."]}